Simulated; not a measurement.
{"property": "binding of a point defect to a dislocation", "host": "BP", "host_structure": "zinc-blende", "dislocation": "30° Shockley partial", "burgers_vector": "1/6⟨112⟩, 1.85 Å long", "line": "⟨110⟩", "glide_plane": "{111}", "core": "P core", "form": "glide set, with its core atoms paired along the line", "defect": "O in place of P", "series": ["Substitutes for P, and its vacancy, at the 30° Shockley partial (P core) in BP, by defect", "O in place of P at the dislocations of BP, by dislocation"], "definition": "The defect's energy in the perfect crystal less that at its best place found at the core, each over the same cell without it, so that a positive value means attraction. The defect is defined by the atoms added and removed, and may take any shape. The main value has the Fermi level at the middle of each method's own gap, and on each side the charge that HSE06 makes stable there, among those found. The cores' own bands keep their filling.", "cell": "A periodic cell of 576 atoms, 12.8 Å long along the line, has two straight dislocations of opposite sign, joined by a ribbon of intrinsic stacking fault. Each lies 15 Å from the nearest other, and the cell was strained to cancel its mean stress, except along the line. The two cores are chemically unlike, and can carry opposite charges, which shifts each one's electrostatic potential. One dislocation takes the defect.", "method": "Plane-wave PAW DFT in our DFT code, at 0 K, with no vibrations or spin–orbit coupling. Every run has a cutoff of 330 eV (the middle of its fade, and below the program's default for many elements) and Gaussian smearing of 0.01 eV. r²SCAN relaxed the structures, at its own lattice. The values in HSE06 and a dielectric-dependent r²SCAN hybrid (11.4% exact exchange, which is 1/ε∞ in r²SCAN) are single points on those. Each supercell's energy follows our DFT code's search for lower electronic states, magnetic ones included. The reference is a perfect supercell of 576 atoms with the same length along the line. Forces are under 0.02 eV/Å, at the k-point (¼, ¼, ¼). Charged cells have Kumagai and Oba's correction, with r²SCAN's static permittivity (a mean of 8.8), and the two cells are aligned by the potential at the atoms farthest from the cores. A charge counts only where our own test finds its carriers bound to the defect, and not spread through the cell or along a core. A carrier that only a hybrid's own relaxation would trap is missed.", "search": "At the core the learned potential PET-MAD made 62 relaxations, from unlike sites and from random leaps. At each charge of the main search another learned potential relaxed 41 starts. DFT relaxed 21 structures: the lowest of those and some sites picked for their strain or bonding, and at other charges its own lowest and some with a bond opened. The perfect crystal was searched likewise, with 7 in DFT.", "known_errors": "This kind of calculation missed its small check against measurements. In Si, r²SCAN binds neutral O 44% and neutral B 90% more strongly than measured, and neutral Au 53% more weakly, though measurements average over sites. A weaker check of sites, mostly against images of nitride alloys, passed with 9 of 10: in eight cases in GaN, AlN and diamond (four from one experiment) r²SCAN puts the solute on the observed side of the core, as its size alone would, and in GaN it picks the dislocation that gathers more Al, but not the one that gathers more Mg. Binding energies in other hosts, and the charge levels, are unchecked. In 15 repeats, a cell with 1.8 times the atoms changed r²SCAN's binding by 0.025 eV (3%) on average, and by up to 0.08 eV (20%) for a charged dopant in GaAs. In 5, a longer line changed it by 0.016 eV (1%) on average. In 29 random cases, two searches from different seeds, one twice as wide and neither with exchanges of atoms, gave main values within 0.05 eV in 25. For a vacancy and an interstitial in SiC they differed by 0.6 and 0.7 eV (19 and 66%). In 6 cases the energy at some charge differed by over 0.1 eV, so the other charges and the levels are less sure. On 67 bindings in 14 semiconductors, r²SCAN in VASP differed by 0.024 eV (2%) on average, and at most by 0.18 eV (43%), for Cu in InP. That leaves out five in which VASP ended in another spin state, and those in which it gave no value. In 58 tests of r²SCAN, PBEsol and RPBE on small cells, these settings gave forces within 0.5% of those at 600 eV with the default cores.", "doubts": ["A charged defect's binding here includes the electrostatic potential of a charged line, which depends on the distance to the other core, and in a real crystal on its screening."], "charge": {"at_the_core": -1, "in_the_perfect_crystal": 0}, "binding_energy_eV": {"r²SCAN": 2.48, "HSE06": 2.53, "dielectric-dependent r²SCAN hybrid": 2.5}, "agreement": "All find attraction. They span 0.05 eV, or 2% of their mean size.", "by_charge": {"+1": {"r²SCAN at the core": "leaves holes in a band", "r²SCAN in the perfect crystal": "3 B at 1.66–1.67 Å, 0.0 μB"}, "0": {"r²SCAN at the core": "3 B at 1.61–1.63 Å, 1.0 μB", "r²SCAN in the perfect crystal": "3 B at 1.64–1.65 Å, 1.0 μB", "binding_eV": {"r²SCAN": 2.08, "HSE06": 2.12}}, "−1": {"r²SCAN at the core": "3 B at 1.60–1.63 Å, 0.0 μB", "r²SCAN in the perfect crystal": "2 B at 1.45 Å, 0.0 μB", "binding_eV": {"r²SCAN": 2.98, "HSE06": 3.24}}, "−2": {"r²SCAN at the core": "2 B at 1.44–1.45 Å, 1.0 μB, but not stable while the clean core is neutral, so the core itself may hold these carriers", "r²SCAN in the perfect crystal": "not calculated"}, "−3": {"r²SCAN at the core": "leaves electrons in a band", "r²SCAN in the perfect crystal": "leaves electrons in a band"}}, "charge_levels": {"about": "Transitions between the charges that count, in eV above the perfect crystal's valence edge, so with no shallow, hydrogen-like ones. HSE06 has only the charges that r²SCAN makes stable, or nearly so, in or near its gap, at the core or in the crystal. The core's are given only within the window in which the clean core stays neutral, as judged by the clean array's bands and by opening a bond to trap two carriers.", "r²SCAN": {"crystal's_gap": 1.42, "in_the_perfect_crystal": {"+1/0": 0.38, "0/−1": 1.21}, "window": [0.15, 1.15], "at_the_core": {"0/−1": 0.3}, "binding_eV_with_the_Fermi_level_at_the_window's_ends": [1.85, 2.93]}, "HSE06": {"crystal's_gap": 1.96, "in_the_perfect_crystal": {"+1/0": 0.75, "0/−1": 1.69}, "window": [0.16, 1.68], "at_the_core": {"0/−1": 0.57}, "binding_eV_with_the_Fermi_level_at_the_window's_ends": [1.53, 3.23]}}, "structures_in_r²SCAN": {"about": "Of the main states. Atoms are given in Å from the guest, with z along the line, and at the core y normal to {111}. The crystal's nearest neighbours are 1.96 Å apart. A Löwdin charge depends on its basis, and suits only a comparison of the two places.", "clean_core": {"period_ang": 6.42, "in_6.42_ang_of_line": {"rings_of_3_4_5_or_7_atoms": {"5": 3}, "atoms_without_their_four_usual_neighbours": {"P bonded to 3 B and 1 P": 2}}, "shortest_and_longest_bonds_ang": {"B–P": [1.9, 2.08], "P–P": [2.35, 2.35]}, "least_and_greatest_bond_angle_deg": [92, 123]}, "at_the_core": {"ang_from_the_core's_middle": 0.9, "side": "the extra half-plane's (compressed)", "clean_site's_Voronoi_volume_percent_over_the_crystal's": 10.0, "clean_site's_neighbours": {"B": 3, "P": 1}, "electron's_potential_energy_at_the_clean_site_over_the_far_atoms'_eV": -0.72, "nearest_atoms": "3 B at 1.60–1.63 Å", "ang_off_its_site": 0.44, "host_atoms_that_moved_over_0.3_bonds": 1, "Lowdin_charge_e": -0.34, "moment_added_to_the_cell_muB": 0.0, "charge_correction_eV": 0.1, "atoms": ["O 0.00 0.00 0.00", "B -0.01 -1.60 -0.02", "B -1.42 0.73 0.26", "B 1.43 0.72 -0.27", "P 2.52 0.18 1.33", "P -2.52 0.19 -1.34", "P 0.88 -2.39 1.56", "P -1.82 -2.40 0.10", "P 0.89 -2.39 -1.66", "P 1.41 2.73 -0.60", "P -2.53 0.19 1.86", "P -1.38 2.76 0.60", "P 2.55 0.19 -1.88", "B -1.62 0.86 -2.94", "B 1.61 0.84 2.96", "B 2.70 -1.76 1.43"]}, "in_the_perfect_crystal": {"nearest_atoms": "3 B at 1.64–1.65 Å", "ang_off_its_site": 0.45, "host_atoms_that_moved_over_0.3_bonds": 0, "Lowdin_charge_e": -0.34, "moment_added_to_the_cell_muB": 1.0, "guest's_Hirshfeld_moment_muB": 0.05, "relaxation_volume_from_the_cell's_pressure_ang3": -6.6, "atoms": ["O 0.00 0.00 0.00", "B 0.31 -1.61 0.00", "B -0.50 0.68 1.41", "B -0.50 0.69 -1.41", "B 2.54 0.90 0.00", "P -1.47 -2.46 0.00", "P -2.38 0.13 1.59", "P -2.38 0.13 -1.59", "P 1.32 -2.38 1.57", "P 1.32 -2.38 -1.57", "P -0.47 2.70 1.54", "P -0.47 2.70 -1.54", "P 0.43 0.14 3.12", "P 0.43 0.14 -3.13", "B -3.31 0.80 0.00", "B -2.39 -1.83 1.61", "B -2.39 -1.83 -1.61"]}}, "run_times": ["r²SCAN relaxation of the host alone in the dipole's cell, with a search for lower electronic states, in our DFT code (576 atoms): 23 s on one H100.", "a search of a defect's sites and shapes, with the learned potential PET-MAD, 2 runs (576 atoms): 335 to 476 s each on 16 vCPUs (AMD EPYC 9755).", "r²SCAN relaxation of the defect in the dipole's cell, with a search for lower electronic states, in our DFT code, 21 runs (576 atoms): 20 to 89 s each on one H100.", "relaxations with a learned potential, and not DFT, 9 runs (576 atoms): 5 to 13 s each on one shared H100.", "r²SCAN relaxation of the host after the guest has left, in the dipole's cell, with a search for lower electronic states, in our DFT code, 2 runs (576 atoms): 21 s each on one H100.", "HSE06 single point of the defect in the dipole's cell, with a search for lower electronic states, in our DFT code, 3 runs (576 atoms): 35 to 38 s each on one H100.", "HSE06 single point of the host alone in the dipole's cell, with a search for lower electronic states, in our DFT code (576 atoms): 33 s on one H100.", "r²SCAN relaxation of carriers that the clean core traps, in the dipole's cell, with a search for lower electronic states, in our DFT code, 2 runs (576 atoms): 20 to 26 s each on one H100.", "HSE06 single point of carriers that the clean core traps, in the dipole's cell, with a search for lower electronic states, in our DFT code (576 atoms): 36 s on one H100.", "dielectric-dependent r²SCAN hybrid single point of the defect in the dipole's cell, with a search for lower electronic states, in our DFT code (576 atoms): 44 s on one H100.", "dielectric-dependent r²SCAN hybrid single point of the host alone in the dipole's cell, with a search for lower electronic states, in our DFT code (576 atoms): 44 s on one H100.", "r²SCAN relaxation of the host alone in the perfect supercell, with a search for lower electronic states, in our DFT code (576 atoms): 20 s on one H100.", "r²SCAN relaxation of the defect in the perfect supercell, with a search for lower electronic states, in our DFT code, 7 runs (576 atoms): 19 to 69 s each on one H100.", "HSE06 single point of the defect in the perfect supercell, with a search for lower electronic states, in our DFT code, 3 runs (576 atoms): 34 to 37 s each on one H100.", "HSE06 single point of the host alone in the perfect supercell, with a search for lower electronic states, in our DFT code (576 atoms): 32 s on one H100.", "dielectric-dependent r²SCAN hybrid single point of the defect in the perfect supercell, with a search for lower electronic states, in our DFT code (576 atoms): 47 s on one H100.", "dielectric-dependent r²SCAN hybrid single point of the host alone in the perfect supercell, with a search for lower electronic states, in our DFT code (576 atoms): 41 s on one H100."]}